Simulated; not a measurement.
{"formula": "C8H20Br2CoN4O4", "space_group": "P2_1/c", "property": "band gap", "method": {"name": "HSE06, without phonons or spin–orbit coupling", "program": "dft", "known_error": "In our tests on 44 magnetic insulators of 3d metals, HSE06 missed the measured gap, mostly an edge of absorption, by 0.7 eV on average, and was usually too wide."}, "notes": ["Excitations within a partly filled d shell can absorb light far below this gap.", "Coordinates of k are in the reciprocal axes of the conventional cell.", "The remaining notes are on the crystal's structure and ground state.", "r²SCAN+rVV10 can choose the wrong magnetic order, or give one to a crystal that really has none."], "caution": "The crystal's structure or ground state is in some doubt; see the notes after the results.", "structure": {"cell": {"a": 7.534, "b": 11.943, "c": 8.761, "beta": 89.95}, "sites": [["N", "4e", 0.1144, 0.1637, 0.0097], ["N", "4e", 0.2118, 0.5645, 0.3675], ["H", "4e", 0.0568, 0.7031, 0.6356], ["H", "4e", 0.0773, 0.5843, 0.1743], ["H", "4e", 0.2855, 0.1366, 0.493], ["H", "4e", 0.3098, 0.1408, 0.1584], ["H", "4e", 0.3257, 0.6517, 0.0221], ["H", "4e", 0.1738, 0.1339, 0.6675], ["H", "4e", 0.3609, 0.5607, 0.5386], ["H", "4e", 0.4225, 0.7037, 0.1936], ["H", "4e", 0.4056, 0.1623, 0.6657], ["H", "4e", 0.4651, 0.5652, 0.137], ["Co", "2a", 0, 0, 0], ["C", "4e", 0.207, 0.5921, 0.2266], ["C", "4e", 0.2386, 0.2033, 0.0931], ["C", "4e", 0.281, 0.176, 0.6055], ["C", "4e", 0.3631, 0.6306, 0.1384], ["O", "4e", 0.0247, 0.2465, 0.9296], ["O", "4e", 0.381, 0.5722, 0.4288], ["Br", "4e", 0.1877, 0.562, 0.7456]], "relaxed_in": "r²SCAN+rVV10", "starting_structure": "a measured one from the Crystallography Open Database"}, "values": {"band_gap_eV": 4.07, "gap_type": "direct", "valence_top_at": "Γ", "conduction_bottom_at": "Γ", "least_direct_gap_eV": 4.07}, "ground_state": {"method": "r²SCAN+rVV10", "program": "dft", "energy_above_hull_meV_per_atom": 336, "band_gap_eV": 1.69, "magnetic_order": "antiferromagnetic", "kind_of_order_is_decided_in_this_method": false}, "notes_on_the_results": {"notes": ["The valence bands are as high at the zone-boundary point k = (0, 0.5, 0), to within 0.01 eV.", "The remaining notes are on the crystal's structure and ground state.", "The crystal's relaxation moved far from the starting structure.", "Its volume ends 7% smaller than in the measured structure from which it began. The calculation leaves out thermal and zero-point expansion.", "The magnetic order is undecided, since the lowest states are too close to rank with confidence. The spins lie 7.4 Å or more apart and hardly couple, so they would be paramagnetic at all but the lowest temperatures."]}, "run_times": {"this_property": ["HSE06 single point with band energies (78 atoms, 12 k-points, bands at 6 k-points, spin-polarised): 3.6 min on 32 vCPUs (Intel Xeon)."]}}